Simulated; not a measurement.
{"material": "amorphous Si₆₇Mg₃₃ oxynitride with 39% N", "family": "silicate glasses and oxynitrides", "design": {"base": "Si", "second": "Mg", "second_percent": 33, "third": null, "third_percent": 0, "fourth": null, "fourth_percent": 0, "nitrogen": 39}, "nominal_atomic_percent": {"Mg": 13.76, "N": 22.73, "O": 35.56, "Si": 27.95}, "method": "One cell of this glass, which learned potentials quenched from the melt and DFT then relaxed. One cell's values scatter about the glass's. Springs kept the hot anions from pairing. So fast a quench leaves more disorder than a real glass has, and the composition may really crystallise or unmix. VASP then calculated the cells in r²SCAN+rVV10 at one k-point, without spin. A cell counts as relaxed if no force is over 0.15 eV/Å. A learned potential proposes how the ions follow a strain or a field, and directions in which it slides are pinned. That can leave one cell's modulus a fifth too high. The moduli are Voigt's averages, an upper bound. Neighbours are counted within 1.32 times the cation's usual distance to its three nearest anions, and their means are over the cations. The mean bond length averages each kind of bond's median. The formation energy is from the elements' crystals and molecules, whose runs had their own cutoff and k-meshes, with no correction. The electrons' responses are plain r²SCAN's. The spectrum is of independent electrons on a finer mesh, with the empty bands raised by HSE06's shift. Tauc's line is fitted where α is 30,000 to 200,000 per cm, and no gap is given where it ends well below the cells' lowest transitions. The index is at 633 nm, from ε∞ in a finite field, with that spectrum's dispersion.", "check_against_measurements": {"summary": "Against measurements on dense films and bulk glasses of oxides and oxynitrides, this method's mean error, and its root-mean-square error in a change, were: density 1% low and 5% (45 cases); Young's modulus 18% low and 21% (29 cases); index 1% high and 3% (34 cases); dielectric constant κ 3% low and 37% (76 cases); Tauc gap 13% low and 23% (31 cases, and 1 with no value). Over amorphous materials of all sorts, they were 1% high and 2% for 50 bond lengths, and 1% high and 13% for 53 coordination numbers. No formation energy or thermal conductivity was compared.", "properties": {"density": {"bar": "met", "least_change_taken_as_resolved": "12%"}, "Young's modulus": {"bar": "missed, with an error in a change of 21% (23% among films), against a bar of 11% and 64% for predicting no change", "least_change_taken_as_resolved": "26%"}, "refractive index": {"bar": "missed, with an error in a change of 4.1% among films, against a bar of 3.5% and 19% for predicting no change", "least_change_taken_as_resolved": "7%"}, "dielectric constant κ": {"bar": "missed, with an error in a change of 37% (45% among films), against a bar of 15% and 90% for predicting no change", "least_change_taken_as_resolved": "57%"}, "Tauc gap": {"bar": "missed, with an error in a change of 23%, against a bar of 9% and 39% for predicting no change", "least_change_taken_as_resolved": "26%"}, "mean bond length": {"bar": "missed, with an error in a change of 2.7% among films, against a bar of 2% and 22% for predicting no change", "least_change_taken_as_resolved": "4%"}, "mean coordination number": {"bar": "missed, with an error in a change of 13% (15% among films), against a bar of 10% and 69% for predicting no change", "least_change_taken_as_resolved": "17%"}}}, "atoms_in_the_cell": {"Mg": 13, "N": 22, "O": 34, "Si": 27}, "density_g_per_cm3": 2.839, "youngs_modulus_gpa": 142.249, "mean_coordination": 4.275, "mean_bond_length_angstrom": 1.842, "formation_energy_ev_per_atom": -2.188, "static_dielectric_constant": 8.182, "refractive_index": 1.756, "tauc_gap_ev": 5.22, "bulk_modulus_gpa": 104.293, "shear_modulus_gpa": 55.886, "electronic_dielectric_constant": 3.022, "hse06_gap_between_levels_at_gamma_ev": 4.556, "failures": [], "structure_from_the_learned_potential": {"cubic_cell_side_angstrom": 10.421, "positions_angstrom": {"Mg": [[3.475, 6.729, 2.034], [5.484, 8.749, 0.554], [4.039, 8.016, 5.661], [10.259, 0.019, 2.879], [8.635, 8.139, 5.279], [1.371, 5.55, 8.955], [4.174, 0.227, 8.183], [8.692, 7.668, 9.946], [1.424, 1.217, 5.165], [1.959, 8.518, 3.743], [2.19, 3.134, 0.573], [5.774, 5.529, 4.071], [2.98, 3.987, 3.457]], "N": [[6.756, 8.284, 9.381], [6.044, 2.546, 3.693], [3.835, 3.836, 7.071], [6.323, 4.407, 5.838], [7.275, 1.484, 9.322], [5.836, 2.633, 1.025], [7.917, 9.882, 0.962], [3.313, 4.64, 9.754], [1.724, 2.858, 8.834], [4.05, 7.236, 0.02], [8.058, 3.931, 10.421], [4.551, 0.33, 2.444], [9.544, 3.215, 8.607], [0.303, 9.562, 0.861], [10.182, 1.046, 7.001], [5.328, 9.562, 5.052], [10.182, 8.549, 6.803], [1.912, 7.434, 8.433], [1.808, 0.109, 3.421], [8.909, 9.779, 9.011], [5.308, 6.025, 8.185], [7.943, 2.55, 5.969]], "O": [[7.969, 5.075, 7.794], [6.756, 8.052, 6.66], [2.198, 1.026, 0.794], [4.264, 5.269, 2.923], [5.838, 5.315, 0.314], [3.857, 8.264, 3.313], [5.276, 1.859, 6.14], [7.998, 10.238, 5.74], [9.87, 1.227, 4.393], [1.021, 10.313, 8.804], [1.54, 4.372, 1.914], [0.704, 3.318, 6.349], [4.426, 2.14, 9.107], [3.022, 9.517, 9.909], [9.592, 1.512, 0.306], [2.109, 7.983, 5.641], [6.226, 8.684, 2.514], [6.22, 10.325, 7.657], [9.679, 5.514, 2.695], [9.786, 5.973, 9.51], [8.902, 9.015, 3.425], [1.191, 4.967, 4.345], [4.381, 8.492, 7.937], [2.901, 2.604, 4.807], [0.802, 5.905, 6.816], [4.544, 6.19, 5.612], [7.156, 4.842, 2.414], [3.45, 2.441, 2.271], [9.195, 4.914, 5.526], [1.55, 6.944, 2.615], [7.616, 6.689, 4.097], [8.153, 7.25, 1.555], [5.481, 0.067, 10.023], [2.951, 1.083, 6.838]], "Si": [[3.32, 3.375, 8.631], [5.016, 9.411, 3.426], [10.16, 9.925, 7.823], [0.437, 2.512, 7.795], [0.849, 5.514, 2.792], [4.603, 5.737, 9.79], [6.354, 2.711, 5.269], [3.719, 2.333, 6.149], [6.697, 4.143, 0.989], [3.23, 8.047, 9.177], [7.864, 8.795, 2.204], [1.558, 10.171, 10.338], [8.87, 4.711, 9.108], [1.162, 7.584, 6.913], [4.969, 5.118, 6.733], [5.138, 2.003, 2.481], [8.59, 2.41, 9.798], [2.865, 0.818, 2.365], [7.112, 10.074, 9.166], [5.753, 1.707, 10.023], [8.19, 6.071, 2.733], [0.377, 4.776, 5.733], [6.505, 9.691, 6.191], [5.924, 7.645, 8.076], [7.954, 4.247, 6.376], [8.981, 1.219, 5.729], [9.35, 10.287, 0.21]]}}, "structure_relaxed_by_dft": {"cubic_cell_side_angstrom": 10.406, "positions_angstrom": {"Mg": [[3.472, 6.722, 2.029], [5.509, 8.732, 0.56], [4.006, 8.013, 5.637], [10.232, 0.016, 2.878], [8.623, 8.109, 5.309], [1.37, 5.528, 8.953], [4.151, 0.213, 8.183], [8.694, 7.665, 9.931], [1.421, 1.232, 5.146], [1.926, 8.501, 3.731], [2.191, 3.124, 0.569], [5.758, 5.553, 4.07], [2.982, 3.983, 3.446]], "N": [[6.756, 8.282, 9.36], [6.047, 2.526, 3.68], [3.832, 3.831, 7.055], [6.308, 4.402, 5.826], [7.261, 1.485, 9.293], [5.828, 2.629, 1.016], [7.926, 9.888, 1.029], [3.317, 4.633, 9.748], [1.708, 2.879, 8.824], [4.055, 7.23, 0.024], [8.044, 3.928, 10.4], [4.544, 0.319, 2.423], [9.517, 3.218, 8.571], [0.307, 9.541, 0.857], [10.161, 1.038, 6.992], [5.297, 9.554, 5.048], [10.147, 8.519, 6.822], [1.91, 7.414, 8.431], [1.804, 0.112, 3.413], [8.886, 9.776, 9.013], [5.302, 6.016, 8.176], [7.94, 2.555, 5.956]], "O": [[7.953, 5.092, 7.774], [6.762, 8.048, 6.644], [2.194, 1.029, 0.783], [4.268, 5.261, 2.912], [5.844, 5.318, 0.32], [3.834, 8.251, 3.31], [5.277, 1.855, 6.131], [7.982, 10.232, 5.728], [9.863, 1.222, 4.384], [1.023, 10.304, 8.784], [1.533, 4.346, 1.908], [0.709, 3.294, 6.317], [4.401, 2.123, 9.091], [3.026, 9.514, 9.883], [9.584, 1.521, 0.294], [2.08, 7.979, 5.634], [6.227, 8.657, 2.537], [6.201, 10.309, 7.636], [9.657, 5.488, 2.694], [9.776, 5.974, 9.498], [8.926, 8.964, 3.46], [1.198, 4.969, 4.334], [4.375, 8.474, 7.917], [2.906, 2.598, 4.789], [0.813, 5.883, 6.812], [4.534, 6.199, 5.607], [7.142, 4.827, 2.423], [3.447, 2.438, 2.261], [9.19, 4.913, 5.512], [1.538, 6.931, 2.59], [7.596, 6.677, 4.108], [8.137, 7.236, 1.562], [5.481, 0.062, 10.006], [2.939, 1.083, 6.834]], "Si": [[3.312, 3.378, 8.615], [5.001, 9.393, 3.421], [10.136, 9.908, 7.82], [0.433, 2.506, 7.778], [0.842, 5.496, 2.776], [4.607, 5.728, 9.78], [6.353, 2.707, 5.256], [3.718, 2.328, 6.139], [6.689, 4.134, 0.995], [3.231, 8.033, 9.166], [7.872, 8.774, 2.243], [1.555, 10.152, 10.316], [8.853, 4.713, 9.089], [1.15, 7.566, 6.918], [4.958, 5.116, 6.724], [5.133, 1.991, 2.469], [8.578, 2.414, 9.773], [2.86, 0.815, 2.353], [7.095, 10.068, 9.121], [5.741, 1.708, 9.998], [8.173, 6.055, 2.741], [0.386, 4.762, 5.722], [6.489, 9.682, 6.168], [5.926, 7.633, 8.059], [7.943, 4.25, 6.36], [8.971, 1.221, 5.718], [9.333, 10.277, 0.228]]}}, "run_times": ["melt and quench on the learned potential PET-MAD-S 1.6 (with VASP's single points, to correct its pressure), 6 runs (96 to 98 atoms): 5,768 to 7,995 s each on 4 vCPUs (AMD EPYC).", "r²SCAN+rVV10 relaxation in VASP, 6 runs (96 to 98 atoms): 215 to 400 s each on 16 vCPUs (AMD EPYC, Intel Xeon).", "r²SCAN response to a field in VASP, 4 runs (96 to 98 atoms): 380 to 757 s each on 16 vCPUs (AMD EPYC, Intel Xeon).", "r²SCAN+rVV10 force constants in VASP, 4 runs (96 to 98 atoms): 376 to 676 s each on 16 vCPUs (AMD EPYC, Intel Xeon).", "r²SCAN+rVV10 elastic constants in VASP, 6 runs (96 to 98 atoms): 515 to 1,168 s each on 16 vCPUs (AMD EPYC, Intel Xeon).", "HSE06 levels in VASP, 4 runs (96 to 98 atoms): 70 to 120 s each on 16 vCPUs (AMD EPYC, Intel Xeon).", "r²SCAN optical spectrum in VASP, 4 runs (96 to 98 atoms): 412 to 611 s each on 16 vCPUs (AMD EPYC, Intel Xeon)."]}